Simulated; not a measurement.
{"title": "Co-reactant's ligand exchange, on α-cristobalite SiO₂(101) with 4.9 single silanols per nm²: first InMe₃ binds at O–H and loses Me as CH₄; and in this step AcOH replaces the grafted group's Me with OAc, releasing CH₄", "sort": "co-reactant's ligand exchange", "process": "Steps of this sort occur in a co-reactant's half-cycle of atomic layer deposition. These molecules and this surface are one of many combinations that were calculated for comparison, and need not be a working process.", "equation": "O–InMe₂* + AcOH → O–InMe(OAc)* + CH₄", "notation": "A star marks what is bound to the surface. The atoms before a grafted atom count the surface's hydrogens that its ligands have taken, and it may be bonded to more. Me is methyl.", "surface": "α-cristobalite SiO₂(101) with 4.9 single silanols per nm², carrying the product of O–H* + InMe₃ → O–InMe₂* + CH₄. Its In atom is bonded to one O and one OH of the face's own", "molecules": ["InMe₃, trimethylindium (TMIn)", "AcOH, acetic acid", "CH₄, methane"], "series": [{"series": "on α-cristobalite SiO₂(101) with 4.9 single silanols per nm²: first MMe₃ binds at O–H and loses Me as CH₄; and in this step AcOH replaces the grafted group's Me with OAc, releasing CH₄", "what_changes": "the central atom M", "here": "In"}, {"series": "on α-cristobalite SiO₂(101) with 4.9 single silanols per nm²: first InMe₃ binds at O–H and loses Me as CH₄; and in this step HY replaces the grafted group's Me with Y, releasing CH₄", "what_changes": "the molecule HY", "here": "AcOH"}], "method": {"slab": "The slab was cut from the bulk crystal, with two sheets of tetrahedra. Its lowest layers are held at the bulk's places, and their cut bonds are capped with H. Its top was annealed with the learned potential PET-MAD-S 1.6, and r²SCAN+rVV10 then chose among several forms. The cell has r²SCAN+rVV10's own lattice constants. For this record DFT relaxed all but the 40 held atoms of the slab's 120 (InSi₃₂C₂H₂₁O₆₄), in a periodic cell of 12.86 by 12.86 Å at 99° (1.63 nm²) that is 25 Å high. Any DFT that went into making the slab beforehand, as for its lattice constants, was done in our DFT code, another plane-wave PAW code.", "dft": "Plane-wave PAW DFT in VASP 6.6.1, with a cutoff of 500 eV, the Γ point alone, Gaussian smearing of 0.01 eV and a dipole correction. Each gas is one molecule in a box, at the same cutoff. The PAW datasets are VASP's C_GW_new, H_GW, In_d, O_GW_new and Si, whose projectors are applied in real space on slabs. Structures were converged on r²SCAN+rVV10's own forces, to 0.03 eV/Å unless a doubt says otherwise, by our optimiser, in which a learned potential only chooses the next point. Each energy is then a single point from a fresh start, with its total moment held at a whole number. Where a closed shell on a slab had orbitals that polarise easily, or a narrow gap, a start with opposed moments was tried too, and a triplet if that won, if the gap was narrow or, in r²SCAN+rVV10, if one atom had filled and empty levels close together. A molecule with a small gap was tried at other total moments. Other methods began from r²SCAN+rVV10's moments, and on a slab kept an open shell's total. The lowest state is given, and that search can miss a lower one. The values in HSE06-D3(BJ), rev-vdW-DF2 and RPBE are such single points on r²SCAN+rVV10's structures, and not those methods' own minima or saddles. RPBE has no dispersion term, so can put a state that dispersion binds, as it does a large adsorbed molecule, far too high. Short launches in RPBE start each run, seed its spins, and print the charges of r²SCAN+rVV10's orbitals, which they then hold still. Their energies and forces, of which VASP can warn, aren't used.", "search": "Paths were searched with the potential PET-MAD (PET-MAD-S 1.6, learned from r²SCAN without spin), with D3(BJ) added. From 4 choices of reacting atoms it relaxed 224 poses with the bonds half made, tried to climb from 32 of them to saddles, and drove the bonds from 20 other starts, and found 47 paths, repeats included. The choices were of these sorts: at the grafted In, with the molecule's hydrogen going straight to the Me; at the grafted In, with the acid's other oxygen binding. A second learned potential made 192 further searches for saddles and relaxed 200 poses of the adsorbed gas. The path that is given began as the second potential's proposal. 9 of the lowest paths were then tried in DFT. The record gives one that runs downhill from the gas if there is one, and otherwise the lowest, preferring those without side reactions. Each saddle has a negative curvature in DFT, and was followed down on both sides. A lower path, or another reaction altogether, may exist. Any barrier between the gas and the path's start wasn't searched for in DFT.", "clusters": "A value “on a cluster” is the slab's in HSE06-D3(BJ), plus the named method's less HSE06-D3(BJ)'s on C4H19InO5Si2, which is cut from each structure around the reacting atoms, with H on its 7 cut bonds. A gas is its own cluster. Those runs are PySCF's, all-electron and scalar-relativistic (X2C), with density fitting and no counterpoise correction. The functionals are in x2c-TZVPPall with added diffuse functions, and the VV10 and rVV10 terms are evaluated on densities that were converged without them. Whatever the cluster leaves out, such as most of a molecule's binding by dispersion, stays the hybrid's. As a test of the cut, the change from r²SCAN+rVV10 to HSE06-D3(BJ) in the barrier differs by 0.03 eV between cluster and slab, or 3% of that value. In six other cases, ωB97M-V's values on a cluster lay a mean 0.07 eV (6%) from its values on the whole slab in our DFT code, mostly binding more, and 0.19 eV (25%) for one adsorption.", "zero_point_terms": "They are harmonic, from the vibrations of 20 atoms at and around the reacting bonds, with all the others held. Each is for r²SCAN+rVV10's own states, and needn't suit a method whose value is between others. DFT's are from central differences of 0.03 Å, which soften the turning of an X–H, so that a free H₂'s or HF's reads up to about 200i cm⁻¹. "}, "known_errors": ["This sort of step missed our check against measurements. Against 4 measured apparent activation energies, of silanes with silica's OH and of water with Al–CH₃, with zero-point terms added, r²SCAN+rVV10 was off by 0.27 eV on average (31% of their mean size), and too low in 2. On the same structures the error was 0.26 eV (30%) in HSE06-D3(BJ), 0.28 eV (33%) in rev-vdW-DF2, 0.48 eV (56%) in RPBE. Of 5 differences over 0.3 eV between those cases, r²SCAN+rVV10 had the right sign in 3, and was off by 0.45 eV (55%) on average. One reference was measured in supercritical CO₂, and one is our slope through two measured rates. No barrier of a metal precursor, or on a nitride, was checked. As a rough test of energies, one molecule's ligand exchanges in r²SCAN+rVV10 released this share of a whole cycle's measured heat, which includes the film's condensation: 72% for Al₂O₃. These checks, and any counts of repeated searches, are from calculations in our DFT code, another code. On our DFT code's structures for 81 cases, VASP's barriers and energies differed from that code's by a mean 0.016 eV in r²SCAN+rVV10 (1.4% of their mean size), by 0.009 eV or less in HSE06-D3(BJ) and RPBE (under 1%), and by 0.031 eV in rev-vdW-DF2 (3%). In the 38 quickest of 64 cases that were repeated whole, r²SCAN+rVV10's values differed by a median 0.013 eV (1%). But three of those searches ended with another path or site, and had values up to fourfold, or 1.5 eV, apart.", "In 97 random steps of this kind, searched with one potential, a second search with twice the tries found a path more than 0.1 eV lower, or one with no barrier, in 16, where barriers averaged 0.9 eV. Three slower ones hadn't ended, and neither search can find a mechanism that wasn't among its routes.", "In our DFT code, a finer k-mesh moved barriers and reaction energies by under 0.01 eV on average (under 1%), and by 0.17 eV at most.", "Energies are electronic ones, extrapolated to no smearing, with no zero-point, thermal or entropy terms and no spin–orbit coupling. They hold for this slab and coverage, and the slab's size wasn't varied for this case."], "reacting_bonds": {"site_and_mechanism": "at the grafted In, with the molecule's hydrogen going straight to the Me", "bonds_to_form": ["H128–C113", "In112–O124"], "bonds_to_break": ["O124–H128", "In112–C113"]}, "outcome": "Three saddles were found on the path.", "values": [{"quantity": "barrier", "definition": "The energy of saddle 1 less that of the adsorbed complex. It's the path's largest rise from a minimum to a later saddle. The path itself starts 0.26 eV above the latter, and no barrier between those two was calculated.", "eV": {"r²SCAN+rVV10": 0.96, "HSE06-D3(BJ)": 0.98, "rev-vdW-DF2": 0.91, "RPBE": 0.9, "ωB97M-V on a cluster": 1.06}, "agreement": "The slab's 3 methods with dispersion span 0.07 eV, or 7% of r²SCAN+rVV10's value.", "zero_point_term_to_add_eV": {"r²SCAN+rVV10": -0.1}}, {"quantity": "saddle's energy from the gas", "definition": "The energy of saddle 1 less that of the reactants apart. It's negative where the saddle lies below the gas's level.", "eV": {"r²SCAN+rVV10": -0.18, "HSE06-D3(BJ)": -0.08, "rev-vdW-DF2": -0.07, "RPBE": 0.43, "ωB97M-V on a cluster": 0.01}, "agreement": "The slab's 3 methods with dispersion agree on the sign, and span 0.11 eV, or 61% of r²SCAN+rVV10's value. RPBE, without dispersion, has the opposite sign to r²SCAN+rVV10.", "zero_point_term_to_add_eV": {"r²SCAN+rVV10": -0.09}}, {"quantity": "reverse barrier", "definition": "The energy of saddle 1 less that of intermediate 3. It's the largest such rise on the way back from the path's end. In RPBE, another of the path's saddles or minima gives a larger value, which is the one given.", "eV": {"r²SCAN+rVV10": 1.63, "HSE06-D3(BJ)": 1.62, "rev-vdW-DF2": 1.57, "RPBE": 1.57, "ωB97M-V on a cluster": 1.71}, "agreement": "The slab's 3 methods with dispersion span 0.06 eV, or 4% of r²SCAN+rVV10's value.", "zero_point_term_to_add_eV": {"r²SCAN+rVV10": -0.09}}, {"quantity": "adsorption energy", "definition": "The energy of the adsorbed complex less that of the reactants apart. It's negative where the gas binds, before it reacts. Only places near the reacting sites were searched.", "eV": {"r²SCAN+rVV10": -1.14, "HSE06-D3(BJ)": -1.06, "rev-vdW-DF2": -0.98, "RPBE": -0.47, "ωB97M-V on a cluster": -1.05}, "agreement": "The slab's 3 methods with dispersion agree on the sign, and span 0.16 eV, or 14% of r²SCAN+rVV10's value. RPBE, without dispersion, has the same sign as r²SCAN+rVV10.", "zero_point_term_to_add_eV": {"r²SCAN+rVV10": 0.01}}, {"quantity": "reaction energy", "definition": "The energy of the products apart less that of the reactants apart. It's negative where the step releases energy. The surface after was relaxed from this path's end, and may not be in its lowest form.", "eV": {"r²SCAN+rVV10": -1.52, "HSE06-D3(BJ)": -1.4, "rev-vdW-DF2": -1.34, "RPBE": -1.24, "ωB97M-V on a cluster": -1.5}, "agreement": "The slab's 3 methods with dispersion agree on the sign, and span 0.18 eV, or 12% of r²SCAN+rVV10's value. RPBE, without dispersion, has the same sign as r²SCAN+rVV10.", "zero_point_term_to_add_eV": {"r²SCAN+rVV10": -0.05}}, {"quantity": "reaction energy to the lowest product found", "definition": "The same equation's energy, to the lowest product of a separate search over sites and conformers, which a learned potential proposed and DFT relaxed. No path to that product was calculated. This case's series take this value. Its route or site, before it relaxed: at the grafted In, with the molecule's hydrogen going straight to the Me. In it In112 is bonded to O98, C113, O123, O124, O104 and C122; O124 is bonded to C122 and In112.", "eV": {"r²SCAN+rVV10": -1.59, "HSE06-D3(BJ)": -1.47, "rev-vdW-DF2": -1.43, "RPBE": -1.28}, "agreement": "The slab's 3 methods with dispersion agree on the sign, and span 0.16 eV, or 10% of r²SCAN+rVV10's value. RPBE, without dispersion, has the same sign as r²SCAN+rVV10."}, {"quantity": "reaction energy before anything leaves", "definition": "The energy of the path's end less that of the reactants apart.", "eV": {"r²SCAN+rVV10": -1.67, "HSE06-D3(BJ)": -1.57, "rev-vdW-DF2": -1.49, "RPBE": -1.13, "ωB97M-V on a cluster": -1.64}, "agreement": "The slab's 3 methods with dispersion agree on the sign, and span 0.18 eV, or 11% of r²SCAN+rVV10's value. RPBE, without dispersion, has the same sign as r²SCAN+rVV10.", "zero_point_term_to_add_eV": {"r²SCAN+rVV10": -0.03}}, {"quantity": "desorption energy of what leaves", "definition": "The energy of the products apart less that of the path's end. It includes the surface's relaxation afterwards, and no barrier to it was searched for.", "eV": {"r²SCAN+rVV10": 0.15, "HSE06-D3(BJ)": 0.16, "rev-vdW-DF2": 0.14, "RPBE": -0.1, "ωB97M-V on a cluster": 0.14}, "agreement": "The slab's 3 methods with dispersion agree on the sign, and span 0.02 eV, or 13% of r²SCAN+rVV10's value. RPBE, without dispersion, has the opposite sign to r²SCAN+rVV10.", "zero_point_term_to_add_eV": {"r²SCAN+rVV10": -0.02}}], "rate_constants": {"about": "log₁₀ of rates in s⁻¹ over one saddle at one site, by harmonic transition-state theory. Each takes its method's energies, and r²SCAN+rVV10's quantum vibrations of the atoms that the zero-point terms cover, with those under 50 cm⁻¹ raised to that. The spread is that of the methods with dispersion. It isn't the whole error, since tunnelling, other paths, anharmonic motion and the other atoms' entropy are left out. None is given where a barrier is too low for the theory, or from a molecule that the method binds by under 3kT. They haven't been checked against measurements, and aren't rates of growth or etching.", "tables": [{"of": "From the gas over saddle 1. It's for a free site and an ideal gas at 1 Torr, and holds while adsorbed molecules mostly desorb again. None is given where they would mostly fill the site.", "rates": [{"celsius": 200, "log10_per_second": {"r²SCAN+rVV10": 2.7, "HSE06-D3(BJ)": 1.6, "rev-vdW-DF2": 1.6, "RPBE": -3.8, "ωB97M-V on a cluster": 0.6}, "spread_in_decades": 2.1}, {"celsius": 300, "log10_per_second": {"r²SCAN+rVV10": 2.3, "HSE06-D3(BJ)": 1.4, "rev-vdW-DF2": 1.4, "RPBE": -3.1, "ωB97M-V on a cluster": 0.6}, "spread_in_decades": 1.7}, {"celsius": 400, "log10_per_second": {"r²SCAN+rVV10": 2.1, "HSE06-D3(BJ)": 1.3, "rev-vdW-DF2": 1.2, "RPBE": -2.5, "ωB97M-V on a cluster": 0.6}, "spread_in_decades": 1.5}]}, {"of": "From the adsorbed complex over saddle 1. The molecule can desorb instead, so this doesn't rank gases by how readily they react.", "rates": [{"celsius": 100, "log10_per_second": {"r²SCAN+rVV10": 1.0, "HSE06-D3(BJ)": 0.7, "rev-vdW-DF2": 1.6, "RPBE": 1.8, "ωB97M-V on a cluster": -0.4}, "spread_in_decades": 2.0}, {"celsius": 200, "log10_per_second": {"r²SCAN+rVV10": 3.5, "HSE06-D3(BJ)": 3.3, "rev-vdW-DF2": 4.0, "RPBE": 4.1, "ωB97M-V on a cluster": 2.4}, "spread_in_decades": 1.6}, {"celsius": 300, "log10_per_second": {"r²SCAN+rVV10": 5.2, "HSE06-D3(BJ)": 5.0, "rev-vdW-DF2": 5.6, "RPBE": 5.7, "ωB97M-V on a cluster": 4.3}, "spread_in_decades": 1.3}, {"celsius": 400, "log10_per_second": {"r²SCAN+rVV10": 6.3, "HSE06-D3(BJ)": 6.2, "rev-vdW-DF2": 6.7, "RPBE": 6.8, "ωB97M-V on a cluster": 5.6}, "spread_in_decades": 1.1}]}, {"of": "Backwards from intermediate 3 over saddle 1. The molecule can desorb instead, so this doesn't rank gases by how readily they react. In RPBE another saddle or minimum gives a larger rise, so there the step is probably slower.", "rates": [{"celsius": 100, "log10_per_second": {"r²SCAN+rVV10": -9.9, "HSE06-D3(BJ)": -9.7, "rev-vdW-DF2": -9.1, "RPBE": null, "ωB97M-V on a cluster": -11.0}, "spread_in_decades": 1.9}, {"celsius": 200, "log10_per_second": {"r²SCAN+rVV10": -5.6, "HSE06-D3(BJ)": -5.5, "rev-vdW-DF2": -5.0, "RPBE": null, "ωB97M-V on a cluster": -6.5}, "spread_in_decades": 1.5}, {"celsius": 300, "log10_per_second": {"r²SCAN+rVV10": -2.8, "HSE06-D3(BJ)": -2.7, "rev-vdW-DF2": -2.3, "RPBE": null, "ωB97M-V on a cluster": -3.5}, "spread_in_decades": 1.2}, {"celsius": 400, "log10_per_second": {"r²SCAN+rVV10": -0.9, "HSE06-D3(BJ)": -0.8, "rev-vdW-DF2": -0.4, "RPBE": null, "ωB97M-V on a cluster": null}}]}]}, "notes": ["Where two minima follow each other on the path, the saddle between them wasn't located. They can differ in conformation or in bonding.", "HSE06-D3(BJ)'s exact exchange is on VASP's coarser grid (PRECFOCK = Fast). "], "states": {"about": "All of these are r²SCAN+rVV10's, unless a key names another method. An atom's number is its place in the cell, and a bonded neighbour is any atom within about 1.3 times the sum of the covalent radii, which at a saddle can be a mere contact. Energies count from the surface before the step, with any arriving gas far away. An imaginary wavenumber is from DFT's curvature along a direction that the optimiser's model gave, so its size is roughly a lower limit. A slab's gap and edges are those of the whole thin slab at its k-points, surface states and underside included, so they aren't the material's own. Where a molecule has no bound empty level, its LUMO is a state of its box. The dipole is the whole cell's, and is positive where its positive end is on top. Bader's charges are from VASP's smooth valence density, in basins that critic2 found, and in tests lay up to 0.23 e from those of our DFT code (about 6% of Si's, and 10% of H's). ", "in_order": [{"state": "the surface before the step", "is": "a minimum", "lengths_Å": {"In112–C113": 2.14}, "bonded_neighbours_Å": {"In112": "O98 2.12, O104 2.44, C113 2.14, C117 2.14", "C113": "H116 1.09, H115 1.09, H114 1.09, In112 2.14"}, "bader_charges_e": {"In112": 1.4, "C113": -0.23}, "gap_eV": {"r²SCAN+rVV10": 5.19, "HSE06-D3(BJ)": 5.89}, "band_edges_from_the_vacuum_eV": {"r²SCAN+rVV10": {"highest_filled": -6.59, "lowest_empty": -1.4}, "HSE06-D3(BJ)": {"highest_filled": -7.14, "lowest_empty": -1.25}}, "dipole_e_Å": 0.17}, {"state": "the arriving gas", "is": "a molecule of C₂H₄O₂", "lengths_Å": {"O124–H128": 0.97}, "bonded_neighbours_Å": {"O124": "H128 0.97, C122 1.36", "H128": "O124 0.97"}, "bader_charges_e": {"O124": -1.2, "H128": 0.65}, "homo_lumo_gap_eV": {"r²SCAN+rVV10": 6.02, "HSE06-D3(BJ)": 7.21}}, {"state": "the adsorbed complex", "is": "a minimum off the path, the lowest that was found with the gas whole, which may lie at another site", "energy_eV": -1.14, "lengths_Å": {"O124–H128": 1.06, "O123–In112": 2.38, "H128–O98": 1.44}, "bonded_neighbours_Å": {"O98": "Si74 1.60, In112 2.17", "In112": "C117 2.13, C113 2.15, O98 2.17, O123 2.38", "O123": "C122 1.23, In112 2.38", "O124": "H128 1.06, C122 1.31", "H128": "O124 1.06"}, "bader_charges_e": {"O98": -1.51, "In112": 1.47, "O123": -1.24, "O124": -1.26, "H128": 0.69, "sum over the atoms from the gas": -0.02}, "gap_eV": {"r²SCAN+rVV10": 5.21, "HSE06-D3(BJ)": 5.94}, "dipole_e_Å": 0.37, "other_bonds_since_the_reactants": "In112–O123 formed"}, {"state": "the path's start", "is": "a minimum", "energy_eV": -0.89, "lengths_Å": {"H128–C113": 3.36, "In112–O124": 3.97, "O124–H128": 0.99, "In112–C113": 2.14}, "other_bonds_since_the_reactants": "In112–O123 formed"}, {"state": "saddle 1", "is": "a saddle", "energy_eV": -0.18, "lengths_Å": {"H128–C113": 1.42, "In112–O124": 3.05, "O124–H128": 1.25, "In112–C113": 2.31}, "angles_deg": {"O124–H128–C113": 166, "In112–C113–H128": 70, "H128–O124–In112": 41, "C113–In112–O124": 57}, "imaginary_wavenumber_per_cm": 1143, "bonded_neighbours_Å": {"In112": "O98 2.04, O123 2.20, C117 2.13, C113 2.31", "C113": "H114 1.09, H115 1.10, H116 1.10, In112 2.31", "O124": "H128 1.25, C122 1.28", "H128": "O124 1.25"}, "bader_charges_e": {"In112": 1.55, "C113": -0.5, "O124": -1.22, "H128": 0.46}, "gap_eV": {"r²SCAN+rVV10": 5.52, "HSE06-D3(BJ)": 6.44}, "dipole_e_Å": 0.55, "other_bonds_since_the_reactants": "In112–O123 formed, and O104–In112 parted"}, {"state": "intermediate 1", "is": "a minimum", "energy_eV": -1.21, "lengths_Å": {"H128–C113": 1.09, "In112–O124": 3.55, "O124–H128": 3.58, "In112–C113": 2.86}, "bonded_neighbours_Å": {"In112": "O98 1.98, O123 2.12, C117 2.12", "C113": "H114 1.09, H115 1.09, H128 1.09, H116 1.10", "O124": "C122 1.24", "H128": "C113 1.09"}, "bader_charges_e": {"In112": 1.65, "C113": 0.0, "O124": -1.25, "H128": -0.04}, "gap_eV": {"r²SCAN+rVV10": 5.03, "HSE06-D3(BJ)": 6.19}, "dipole_e_Å": 0.49, "other_bonds_since_the_reactants": "In112–O123 formed"}, {"state": "saddle 2", "is": "a saddle", "energy_eV": -1.18, "lengths_Å": {"H128–C113": 1.09, "In112–O124": 3.64, "O124–H128": 3.87, "In112–C113": 3.2}, "angles_deg": {"O124–H128–C113": 130, "In112–C113–H128": 60, "H128–O124–In112": 44, "C113–In112–O124": 85}, "bonded_neighbours_Å": {"In112": "O98 1.97, O123 2.13, C117 2.12", "C113": "H115 1.09, H114 1.09, H128 1.09, H116 1.09", "O124": "C122 1.25", "H128": "C113 1.09"}, "bader_charges_e": {"In112": 1.66, "C113": -0.02, "O124": -1.25, "H128": 0.01}, "gap_eV": {"r²SCAN+rVV10": 4.85, "HSE06-D3(BJ)": 6.03}, "dipole_e_Å": 0.46, "other_bonds_since_the_reactants": "In112–O123 formed"}, {"state": "intermediate 2", "is": "a minimum", "energy_eV": -1.8, "lengths_Å": {"H128–C113": 1.09, "In112–O124": 3.35, "O124–H128": 4.77, "In112–C113": 5.0}, "other_bonds_since_the_reactants": "O105–In112 and In112–O123 formed, and O104–In112 parted"}, {"state": "intermediate 3", "is": "a minimum", "energy_eV": -1.81, "lengths_Å": {"H128–C113": 1.09, "In112–O124": 3.35, "O124–H128": 4.53, "In112–C113": 5.01}, "bonded_neighbours_Å": {"In112": "O98 2.00, O123 2.19, O105 2.27, C117 2.12", "C113": "H128 1.09, H114 1.09, H116 1.09, H115 1.09", "O124": "C122 1.27", "H128": "C113 1.09"}, "bader_charges_e": {"In112": 1.69, "C113": 0.02, "O124": -1.25, "H128": 0.01}, "gap_eV": {"r²SCAN+rVV10": 5.62, "HSE06-D3(BJ)": 6.54}, "dipole_e_Å": 0.23, "other_bonds_since_the_reactants": "O105–In112 and In112–O123 formed, and O104–In112 parted"}, {"state": "saddle 3", "is": "a saddle", "energy_eV": -1.63, "lengths_Å": {"H128–C113": 1.09, "In112–O124": 2.65, "O124–H128": 4.87, "In112–C113": 5.15}, "angles_deg": {"O124–H128–C113": 174, "In112–C113–H128": 28, "H128–O124–In112": 60, "C113–In112–O124": 94}, "bonded_neighbours_Å": {"In112": "O98 1.99, O123 2.19, O105 2.42, C117 2.12", "C113": "H128 1.09, H114 1.09, H116 1.09, H115 1.09", "O124": "C122 1.27", "H128": "C113 1.09"}, "bader_charges_e": {"In112": 1.67, "C113": 0.07, "O124": -1.28, "H128": 0.01}, "gap_eV": {"r²SCAN+rVV10": 5.58, "HSE06-D3(BJ)": 6.5}, "dipole_e_Å": 0.23, "other_bonds_since_the_reactants": "O105–In112 and In112–O123 formed, and O104–In112 parted"}, {"state": "intermediate 4", "is": "a minimum", "energy_eV": -1.68, "lengths_Å": {"H128–C113": 1.09, "In112–O124": 2.28, "O124–H128": 5.11, "In112–C113": 5.35}, "other_bonds_since_the_reactants": "O105–In112 and In112–O123 formed, and O104–In112 parted"}, {"state": "the path's end", "is": "a minimum", "energy_eV": -1.67, "lengths_Å": {"H128–C113": 1.09, "In112–O124": 2.29, "O124–H128": 5.34, "In112–C113": 5.26}, "bonded_neighbours_Å": {"In112": "O98 1.99, O123 2.28, O124 2.29, O105 2.48, C117 2.12, C122 2.64", "C113": "H116 1.09, H114 1.09, H128 1.09, H115 1.09", "O124": "C122 1.29, In112 2.29", "H128": "C113 1.09"}, "bader_charges_e": {"In112": 1.68, "C113": 0.1, "O124": -1.26, "H128": 0.0}, "gap_eV": {"r²SCAN+rVV10": 5.62, "HSE06-D3(BJ)": 6.53}, "dipole_e_Å": 0.24, "other_bonds_since_the_reactants": "O105–In112 and In112–O123 formed, and O104–In112 parted"}, {"state": "the surface after the step", "is": "a minimum", "lengths_Å": {"In112–O124": 2.28}, "bonded_neighbours_Å": {"In112": "O98 1.99, O123 2.28, O124 2.28, O105 2.48, C117 2.12, C122 2.64", "O124": "C122 1.29, In112 2.28"}, "bader_charges_e": {"In112": 1.68, "O124": -1.26}, "gap_eV": {"r²SCAN+rVV10": 5.63, "HSE06-D3(BJ)": 6.54}, "band_edges_from_the_vacuum_eV": {"r²SCAN+rVV10": {"highest_filled": -7.11, "lowest_empty": -1.48}, "HSE06-D3(BJ)": {"highest_filled": -7.83, "lowest_empty": -1.29}}, "dipole_e_Å": 0.25, "other_bonds_since_the_reactants": "O105–In112 and In112–O123 formed, and O104–In112 parted"}, {"state": "the leaving gas", "is": "a molecule of CH₄", "lengths_Å": {"H128–C113": 1.09}, "bonded_neighbours_Å": {"C113": "H116 1.09, H115 1.09, H128 1.09, H114 1.09", "H128": "C113 1.09"}, "bader_charges_e": {"C113": 0.05, "H128": -0.05}, "homo_lumo_gap_eV": {"r²SCAN+rVV10": 9.67, "HSE06-D3(BJ)": 10.15}}]}, "structures": {"about": "Positions in Å of the reacting groups and the atoms that hold them, with the vacuum along +z. The slab is periodic in its plane, so two bonded atoms may be printed a cell apart. The minima and saddles are r²SCAN+rVV10's.", "the path's start": "O98 1.37 11.65 13.72; O105 1.14 14.38 14.06; In112 2.50 11.36 15.54; C113 3.19 13.26 16.23; H114 2.39 13.78 16.75; H115 3.51 13.87 15.39; H116 4.03 13.13 16.92; C117 2.46 9.24 15.82; C121 -2.15 11.65 16.33; C122 -0.80 12.26 16.14; O123 0.24 11.70 16.45; O124 -0.85 13.48 15.59; H125 -2.86 12.39 16.70; H126 -2.09 10.80 17.00; H127 -2.51 11.31 15.35; H128 0.02 13.82 15.27", "saddle 1": "O98 1.24 11.51 13.71; O105 1.17 14.55 14.15; In112 1.40 10.80 15.62; C113 1.47 12.82 16.73; H114 1.43 12.57 17.79; H115 1.15 13.86 16.60; H116 2.53 12.87 16.42; C117 2.53 9.11 16.25; C121 -2.97 11.38 15.76; C122 -1.49 11.51 15.77; O123 -0.77 10.48 15.82; O124 -0.99 12.69 15.75; H125 -3.36 11.79 16.69; H126 -3.27 10.34 15.65; H127 -3.39 11.98 14.95; H128 0.21 12.66 16.09", "saddle 2": "O98 1.30 11.31 13.83; O105 1.37 14.74 14.27; In112 2.35 11.64 15.47; C113 3.87 14.41 16.00; H114 4.77 14.18 16.57; H115 3.81 15.47 15.76; H116 3.89 13.87 15.05; C117 3.65 10.97 17.00; C121 -1.76 11.81 16.47; C122 -0.55 12.62 16.10; O123 0.59 12.20 16.53; O124 -0.68 13.66 15.42; H125 -1.62 11.33 17.44; H126 -1.87 11.02 15.71; H127 -2.66 12.43 16.45; H128 2.98 14.15 16.58", "saddle 3": "O98 1.29 11.34 13.82; O105 1.20 14.72 14.20; In112 1.89 12.64 15.21; C113 3.61 17.46 15.75; H114 3.95 17.69 16.76; H115 3.22 18.36 15.29; H116 4.45 17.08 15.17; C117 3.51 13.55 16.21; C121 -1.95 11.82 16.77; C122 -0.66 12.36 16.26; O123 0.43 11.81 16.63; O124 -0.66 13.32 15.44; H125 -1.82 11.33 17.74; H126 -2.30 11.06 16.06; H127 -2.71 12.60 16.83; H128 2.82 16.70 15.79", "the path's end": "O98 1.30 11.33 13.81; O105 1.09 14.75 14.20; In112 1.54 12.58 15.34; C113 4.04 17.20 15.68; H114 4.53 17.42 16.63; H115 4.05 18.08 15.04; H116 4.56 16.38 15.19; C117 3.14 13.41 16.44; C121 -2.29 11.57 16.49; C122 -0.89 12.01 16.21; O123 0.10 11.35 16.60; O124 -0.69 13.07 15.50; H125 -2.30 10.84 17.30; H126 -2.68 11.10 15.59; H127 -2.92 12.43 16.73; H128 3.00 16.90 15.87"}, "run_times": ["search for the lowest product with the learned potential PET-MAD and D3(BJ), 2 runs (125 to 128 atoms): 471 to 679 s each on 16 vCPUs (AMD EPYC, Intel Xeon).", "first guesses at the step's saddles with the learned potential PET-MAD and D3(BJ), 2 runs (125 to 128 atoms): 348 to 462 s each on 16 vCPUs (AMD EPYC, Intel Xeon).", "relaxations with a learned potential, and not DFT, 3 runs (120 to 128 atoms): 27 to 62 s each on one shared H100.", "checks of the proposed structures with the learned potential PET-MAD and D3(BJ), 3 runs (125 to 128 atoms): 53 to 213 s each on 8 vCPUs (AMD EPYC, Intel Xeon).", "search for the step's paths with the learned potential PET-MAD and D3(BJ) (128 atoms): 4,623 s on 16 vCPUs (AMD EPYC).", "searches for saddles and their ends with a learned potential, and not DFT, 3 runs (128 atoms): 38 to 172 s each on one shared H100.", "single points of a molecule or a capped cluster in HSE06-D3(BJ), ωB97M-V, r²SCAN+rVV10, in a triple-zeta basis, in PySCF, 3 runs (5 to 23 atoms): 11 to 243 s each on 8 vCPUs (AMD EPYC, Intel Xeon).", "single points of a molecule or a capped cluster in HSE06-D3(BJ), ωB97M-V, r²SCAN+rVV10, in a triple-zeta basis, in PySCF, 8 runs (26 to 31 atoms): 205 to 528 s each on 16 vCPUs (AMD EPYC, Intel Xeon)."]}